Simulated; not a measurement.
{"formula": "Zn2GeTe4", "space_group": "I-42m", "property": "phonon spectrum", "method": {"name": "harmonic phonons by finite displacements in r²SCAN+rVV10", "program": "The DFT code for the forces and phonopy 4.13 for the interpolation, with our own scripts for the force constants and sums", "known_error": "In our tests of r²SCAN on insulators without moments, the highest optical frequency at Γ, without any longitudinal shift, was typically 1.3% from the measured one (91 crystals) and the entropy at 298 K 1.2% (62), with nine in ten within about 6 and 4%, but one soft polar mode was 30% too low."}, "notes": ["The force constants are from frozen waves at 4 distinct wavevectors, on a superlattice that is at least 12 Å across.", "The LO–TO splitting is from Born charges and ε∞ found by perturbation theory with r²SCAN.", "The optical frequencies at Γ are without the shift of the longitudinal modes.", "The sums over the modes are given whether or not the crystal survives to each temperature, and leave out anharmonicity and thermal expansion.", "An instability between the calculated wavevectors could be missed, as could a weak one to a uniform strain.", "The Debye temperature is that of a Debye spectrum with the same mean frequency, and can lie far from the usual one, which rests on the sound waves.", "The dispersion's lines are in the reciprocal axes of the conventional cell, and run from Γ up to the wave that doubles the primitive cell. A point with * is interpolated, which is least sure for the lowest branches, and can make a real mode imaginary. At ζ = 0 the longitudinal modes have their shift for that direction.", "Wavevectors q are in the reciprocal axes of the conventional cell.", "The values leave out spin–orbit coupling.", "The remaining notes are on the crystal's structure and ground state.", "Without spin–orbit coupling, a narrow gap in r²SCAN+rVV10 of a compound of Sb, Te, Hg or Tl can be too wide as well as too narrow.", "With spin–orbit coupling a gap in r²SCAN+rVV10 is usually too narrow, so it needn't be nearer the real one than the gap without."], "values": {"has_imaginary_modes": false, "highest_frequency_cm-1": 238, "optical_frequencies_at_gamma_cm-1": [58, 58, 74, 74, 74, 101, 105, 130, 142, 169, 169, 179, 179, 181, 188, 206, 226, 226], "highest_longitudinal_frequency_at_gamma_cm-1": 233, "frequencies_at_zone_boundary_cm-1": {"q = (1/2, 1/2, 0)": [32, 42, 46, 47, 51, 59, 72, 74, 102, 115, 136, 137, 170, 176, 178, 180, 180, 187, 209, 230, 235], "q = (1/2, 0, 1/2)": [37, 45, 52, 60, 64, 65, 70, 78, 93, 112, 113, 138, 172, 172, 176, 181, 184, 188, 205, 230, 235], "q = (0, 0, 1)": [48, 48, 49, 49, 56, 61, 61, 75, 79, 98, 135, 146, 170, 170, 179, 179, 179, 193, 214, 238, 238]}, "dispersion_cm-1": {"(ζ, 0, 0)": {"ζ = 0": [0, 0, 0, 58, 59, 74, 74, 74, 101, 105, 130, 142, 169, 169, 179, 181, 188, 189, 206, 226, 233], "ζ = 1/4*": [26, 31, 37, 56, 62, 65, 72, 78, 99, 104, 126, 141, 171, 171, 176, 180, 187, 190, 205, 227, 233], "ζ = 1/2*": [42, 44, 50, 53, 68, 69, 72, 74, 92, 110, 116, 137, 171, 175, 175, 179, 184, 187, 205, 230, 235], "ζ = 3/4*": [47, 48, 52, 56, 60, 62, 63, 75, 84, 103, 132, 136, 170, 177, 179, 179, 182, 186, 210, 234, 237], "ζ = 1": [48, 48, 49, 49, 56, 61, 61, 75, 79, 98, 135, 146, 170, 170, 179, 179, 179, 193, 214, 238, 238]}, "(ζ, ζ, 0)": {"ζ = 0": [0, 0, 0, 58, 59, 74, 74, 74, 101, 105, 130, 142, 169, 169, 179, 181, 188, 189, 206, 226, 233], "ζ = 1/8*": [18, 22, 29, 58, 60, 66, 73, 77, 100, 105, 128, 142, 170, 170, 179, 179, 187, 189, 206, 227, 232], "ζ = 1/4*": [32, 44, 48, 54, 58, 58, 72, 73, 98, 107, 128, 140, 172, 172, 177, 179, 186, 188, 206, 230, 231], "ζ = 3/8*": [37, 46, 49, 50, 53, 62, 62, 77, 99, 112, 133, 138, 171, 175, 178, 178, 183, 187, 208, 230, 234], "ζ = 1/2": [32, 42, 46, 47, 51, 59, 72, 74, 102, 115, 136, 137, 170, 176, 178, 180, 180, 187, 209, 230, 235]}, "(0, 0, ζ)": {"ζ = 0": [0, 0, 0, 58, 58, 74, 74, 74, 102, 105, 130, 142, 169, 169, 179, 179, 188, 190, 213, 226, 226], "ζ = 1/4*": [15, 15, 24, 57, 57, 71, 72, 72, 96, 109, 132, 141, 170, 170, 179, 179, 187, 191, 213, 228, 228], "ζ = 1/2*": [29, 29, 46, 55, 55, 65, 69, 69, 89, 109, 137, 138, 170, 170, 178, 178, 184, 192, 214, 232, 232], "ζ = 3/4*": [41, 41, 52, 52, 58, 64, 64, 65, 82, 103, 135, 143, 170, 170, 179, 179, 181, 193, 214, 236, 236], "ζ = 1": [48, 48, 49, 49, 56, 61, 61, 75, 79, 98, 135, 146, 170, 170, 179, 179, 179, 193, 214, 238, 238]}}, "density_of_states": {"bin_width_cm-1": 20, "percent_of_modes": [0, 5, 17, 15, 4, 6, 9, 0, 17, 11, 5, 10]}, "mean_frequency_cm-1": 127, "mean_frequency_by_element_cm-1": {"Zn": 139, "Ge": 180, "Te": 107}, "debye_temperature_of_the_mean_frequency_K": 243, "widest_gap_cm-1": 23, "branch_groups": [{"branches": 12, "range_cm-1": [0, 146], "kinetic_energy_percent": {"Te": 76, "Zn": 18}}, {"branches": 6, "range_cm-1": [169, 193], "kinetic_energy_percent": {"Zn": 63, "Te": 36}}, {"branches": 1, "range_cm-1": [205, 214], "kinetic_energy_percent": {"Ge": 69, "Te": 28}}, {"branches": 2, "range_cm-1": [226, 238], "kinetic_energy_percent": {"Ge": 73, "Te": 24}}], "zero_point_energy_meV_per_atom": 23.6, "vibrational_free_energy_meV_per_atom": {"50 K": 22, "100 K": 16, "200 K": -11, "298 K": -49, "600 K": -209, "1000 K": -482}, "vibrational_entropy_J_per_K_mol_atoms": {"50 K": 7.4, "100 K": 17.8, "200 K": 32.4, "298 K": 41.8, "600 K": 58.8, "1000 K": 71.5}, "isochoric_heat_capacity_J_per_K_mol_atoms": {"50 K": 11.0, "100 K": 18.6, "200 K": 22.9, "298 K": 24.0, "600 K": 24.7, "1000 K": 24.9}, "isochoric_specific_heat_at_298_K_J_per_g_K": 0.235, "mean_on_site_force_constant_N_per_m": {"Zn": 87, "Ge": 162, "Te": 110}, "rms_displacement_along_one_axis_at_298_K_Å": {"Zn": 0.125, "Ge": 0.112, "Te": 0.113}, "rms_displacement_along_one_axis_at_0_K_Å": {"Zn": 0.05, "Ge": 0.044, "Te": 0.041}, "rms_displacement_by_axis_at_298_K_Å": {"Zn": {"c": 0.126, "perpendicular to c": 0.125}, "Ge": {"c": 0.099, "perpendicular to c": 0.118}, "Te": {"c": 0.114, "perpendicular to c": 0.113}}}, "structure": {"cell": {"a": 6.056, "c": 11.534}, "sites": [["Zn", "4d", 0, 0.5, 0.25], ["Ge", "2a", 0, 0, 0], ["Te", "8i", 0.2398, 0.2398, 0.3828]], "relaxed_in": "r²SCAN+rVV10", "starting_structure": "a calculated one, made by putting other elements into a structure from the Materials Project or the Crystallography Open Database and relaxing it with the learned potential PET-OMat"}, "ground_state": {"method": "r²SCAN+rVV10", "program": "dft", "energy_above_hull_meV_per_atom": 17, "magnetic_order": "none"}, "notes_on_the_results": {"notes": ["The zone's boundary is listed only where a wave doubles the cell. The softest mode there has 68% of its kinetic energy on Te, 21% on Zn and 12% on Ge."]}, "run_times": {"this_property": ["r²SCAN+rVV10 single point (7 atoms, 256 k-points): 23 s on 4 vCPUs (AMD EPYC).", "r²SCAN+rVV10 single point, 29 runs: from 9 s (7 atoms, 256 k-points) to 33 s (14 atoms, 128 k-points) on 16 vCPUs (AMD EPYC), summing to 11 min.", "r²SCAN DFPT permittivity and Born charges with their ground state (7 atoms, 5×5×5 k-mesh, 7×7×7 k-mesh for the density and further k-points of its own for the field's response): 37 s on 16 vCPUs (AMD EPYC).", "phonopy, phonon spectrum and thermal properties from given force constants (7 atoms): 3 s on 4 vCPUs (AMD EPYC).", "phonopy, phonon density of states from given force constants (7 atoms): 3 s on 4 vCPUs (AMD EPYC).", "phonopy, phonon dispersion from given force constants (7 atoms): 2 s on 4 vCPUs (AMD EPYC).", "Together these used 3.1 vCPU-hours."]}}